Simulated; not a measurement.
{"formula": "SrSeO4", "space_group": "P2_1/c", "property": "the gap and the moments in a hybrid functional", "method": {"name": "a hybrid functional, starting from the crystal as relaxed in r²SCAN", "program": "dft", "settings": {"hybrid": "B3LYP"}, "run_in": "B3LYP", "as_run": ["The DFT code calculated the crystal as relaxed in r²SCAN, with no atom moved, in B3LYP, which has 20% exact exchange at every range, with parameters fitted to molecules."], "in_general": "Bands and any moments are made self-consistent in the hybrid from the ground state's magnetic order, with atoms held and without spin–orbit coupling. The less a crystal screens, the more exact exchange it needs. In our tests against 125 nonmagnetic solids' measured gaps, HSE06 was mostly nearer where PBE0 gave under 5 eV, which averaged 0.5 too wide. PBE0 was nearer above. Beyond 6.5 eV both fell short. The DFT code gives the levels and the moments, and our own scripts find the band edges among them."}, "notes": ["The DFT code calculated the crystal as relaxed in r²SCAN, with no atom moved, in B3LYP, which has 20% exact exchange at every range, with parameters fitted to molecules."], "values": {"band_gap_by_B3LYP_in_eV": 6.17}, "structure": {"cell": {"a": 6.871, "b": 7.355, "c": 8.665, "beta": 127.03}, "sites": [["Sr", "4e", 0.1787, 0.1567, 0.2795], ["Se", "4e", 0.3085, 0.665, 0.1935], ["O", "4e", 0.1165, 0.6621, 0.6148], ["O", "4e", 0.1913, 0.5047, 0.2469], ["O", "4e", 0.3287, 0.6099, 0.0194], ["O", "4e", 0.4108, 0.2152, 0.1241]], "relaxed_in": "r²SCAN", "starting_structure": "a measured one from the Crystallography Open Database"}, "notes_on_the_results": {"notes": ["Band gap (B3LYP): 6.17 eV, indirect, from the zone-boundary point k = (0.5, 0, 0) to Γ. The least direct gap is 6.19 eV, at Γ. r²SCAN's own gap is 4.67 eV, and its least direct gap is 4.68 eV. Here k is in the reciprocal axes of the conventional cell."]}, "run_times": {"this_calculation": ["B3LYP single point with band energies (24 atoms, 20 k-points, bands at 6 k-points): 23 s on 16 vCPUs (AMD EPYC)."]}}